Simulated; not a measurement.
{"formula": "Hf2Co3Ru", "space_group": "R-3m", "property": "relaxed structure and formation energy", "method": {"name": "r²SCAN", "program": "dft", "known_error": "On magnetic metals in our tests, it missed measured formation enthalpies by 0.08 eV per atom and volumes by 2% on average. Its competing phases and elements may have used any of our builds. Put on one zero, their energies agreed within 0.13 meV per atom in nine of ten, but about one magnetic run in fifty ended in another state."}, "notes": ["A learned potential took the relaxation's first steps, and DFT finished it. No distortion of lower symmetry was looked for, except any that an order of spins or orbitals brings, so the crystal may be unstable against one.", "The values with spin–orbit coupling rest on a further run, with no atom moved and the spins started along c. All the others leave it out.", "The hull is built from a list of measured and predicted phases of these elements, in the same method. Most of those were relaxed by a learned potential and then loosely by DFT, which in a few left the potential's cell as it was.", "In our tests the cohesive energies of 22 transition metals missed by 0.4 eV per atom on average, and a compound carries its elements' errors in proportion.", "The states at the Fermi level are averaged over about 0.1 eV.", "The formation energy is relative to hcp Hf, ferromagnetic fcc Co (lower in r²SCAN than its usual form) and hcp Ru.", "Our list of phases has no other structure of this formula, so none was compared.", "r²SCAN puts the magnetic metals Cr, Fe and Co too low in energy beside many of their compounds, so one that has been made can seem unstable, most of all where that element is among its competing phases. In our tests, the formation energies of CoSb, Co₂P, Zr₂Co, HfCo₂, FeGe, FeSi and Cr₃Si lay about 0.1 to 0.2 eV per atom above measured ones, but those of Pt's alloys with Cr or Fe (CrPt₃, FePt, FePt₃ and Fe₃Pt) lay about as far below.", "r²SCAN can give a metal moments that are too large, or that the real one lacks, and can choose the wrong order."], "structure": {"cell": {"a": 4.888, "c": 12.524}, "sites": [["Hf", "6c", 0, 0, 0.3773], ["Ru", "3a", 0, 0, 0], ["Co", "9d", 0.5, 0, 0.5]], "relaxed_in": "r²SCAN", "before_relaxation": {"source": "a guess, made by putting other elements into a known structure and scaling its cell", "space_group": "R-3m", "cell": {"a": 4.994, "c": 11.771}, "sites": [["Hf", "6c", 0, 0, 0.3732], ["Ru", "3a", 0, 0, 0], ["Co", "9d", 0.5, 0, 0.5]]}}, "values": {"formation_energy_eV_per_atom": -0.325, "energy_above_hull_meV_per_atom": 123, "cohesive_energy_eV_per_atom": 5.86, "band_gap_eV": 0.0, "states_at_fermi_level_per_eV_per_atom": 0.84, "unenhanced_sommerfeld_coefficient_mJ_per_K2_per_mol_of_atoms": 1.97, "density_g_per_cm3": 12.2, "volume_Å3_per_atom": 14.4, "magnetic_order": "ferromagnetic", "kind_of_order_is_decided_in_this_method": true, "net_moment_μB_per_formula_unit": 4.17, "formation_energy_with_spin_orbit_eV_per_atom": -0.33, "band_gap_with_spin_orbit_eV": 0.0, "states_at_fermi_level_with_spin_orbit_per_eV_per_atom": 0.83, "dimensions_of_bonding": 3, "is_polar": false, "nearest_neighbours_Å": {"Co–Co": 2.44, "Co–Ru": 2.52, "Hf–Ru": 2.88}, "neighbours": {"Hf": "3 Ru at 2.88 Å, 9 Co (6 at 2.89 and 3 at 2.99 Å) and 4 Hf (3 at 3.03 and 1 at 3.07 Å)", "Ru": "6 Co at 2.52 Å and 6 Hf at 2.88 Å [icosahedron]", "Co": "4 Co at 2.44 Å, 2 Ru at 2.52 Å and 6 Hf (4 at 2.89 and 2 at 2.99 Å) [icosahedron]"}, "lowest_mixture_of_other_formulas": [{"formula": "Hf6Co23", "space_group": "Fm-3m", "share_of_atoms": 0.569, "formation_energy_eV_per_atom": -0.211, "structure_is_from": "the Materials Project"}, {"formula": "HfRu", "space_group": "Pm-3m", "share_of_atoms": 0.333, "formation_energy_eV_per_atom": -0.864, "structure_is_from": "the Materials Project"}, {"formula": "HfCo", "space_group": "Pm-3m", "share_of_atoms": 0.098, "formation_energy_eV_per_atom": -0.412, "structure_is_from": "the Materials Project"}], "energy_above_that_mixture_meV_per_atom": 123}, "run_times": {"relaxation_and_ground_state": ["The learned potential PET-OMat, first guess at the structure, which DFT may not use (6 atoms): 9 s on 4 vCPUs (AMD EPYC).", "r²SCAN single point, 8 runs: from 7 s (6 atoms, 8×8×8 k-mesh, light settings) to 41 s (12 atoms, 256 k-points, spin-polarised, light settings) on 4 vCPUs (AMD EPYC), summing to 2.7 min.", "r²SCAN single point, 6 runs (12 atoms, spin-polarised): from 15 s to 29 s (both of those: 256 k-points, light settings) on 16 vCPUs (AMD EPYC), summing to 2.1 min.", "r²SCAN relaxation, 3 runs (spin-polarised): from 9 s (6 atoms, 448 k-points, 6 steps) to 31 s (12 atoms, 256 k-points, 8 steps) on 16 vCPUs (AMD EPYC), summing to 62 s.", "r²SCAN single point with band energies (6 atoms, 1,024 k-points, bands at 278 k-points, spin-polarised): 16 s on 16 vCPUs (AMD EPYC).", "r²SCAN single point with density of states (6 atoms, 6×6×6 k-mesh, 12×12×12 k-mesh for the density of states, spin-polarised): 23 s on 4 vCPUs (AMD EPYC).", "r²SCAN+SOC single point with density of states (6 atoms, 6×6×6 k-mesh, 12×12×12 k-mesh for the density of states): 21 s on 16 vCPUs (AMD EPYC).", "Together these used 74 vCPU-minutes."]}}